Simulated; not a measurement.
{"formula": "CrMoO4", "space_group": "I4_1md", "property": "infrared spectrum", "method": {"name": "r²SCAN+U (U = 1 eV on Cr and 2.7 eV on Mo), from the harmonic vibrations at Γ and the Born charges, with those charges from Berry phases, and with the electronic permittivity in HSE06", "program": "dft", "known_error": "In our tests of r²SCAN on 200 measured infrared and Raman lines of 41 crystals, half of the frequencies were within 1.6% and nine in ten within 7%, soft ones worst, but no intensity was compared with a measurement; none of those tests was on a magnet."}, "notes": ["In our tests HSE06's electronic permittivity was 5% below the measured one in MnO, and 7 to 25% below PBEsol+U's in four oxides.", "By symmetry, the optical modes are 6B1 + 2B2, seen in Raman spectra alone; 5A1 + 9E, seen in both Raman and infrared spectra; and 2A2, seen in neither.", "Only a few kinds of bond are examined in naming a mode's motion, so it may also stretch others.", "The lines are at their harmonic, transverse frequencies. Stability away from Γ wasn't calculated. Intensities are areas, averaged over directions and for a mole of the formula as it's written. A relative one has the largest as 100, and is null where symmetry forbids the line. Brackets give the direction of the field that is absorbed. Only the main shares of the kinetic energy are given.", "The remaining notes are on the crystal's structure and ground state.", "The gap in r²SCAN+U may be too narrow, but a U on Mo or W can also open a gap in a crystal that is really a metal.", "r²SCAN+U can choose the wrong magnetic order, or give one to a crystal that really has none."], "structure": {"cell": {"a": 6.424, "c": 6.166}, "sites": [["Cr", "4a", 0, 0, 0], ["Mo", "4a", 0, 0, 0.485], ["O", "8b", 0, 0.193, 0.2477], ["O", "8b", 0, 0.2039, 0.7603]], "relaxed_in": "r²SCAN+U (U = 1 eV on Cr and 2.7 eV on Mo)", "starting_structure": "a calculated one from the Alexandria database"}, "values": {"infrared_active_lines": 14, "strongest_line_cm-1": 564, "its_intensity_km_per_mol": 2050, "total_intensity_km_per_mol": 7850, "highest_polar_longitudinal_frequency_cm-1": 787, "lines": [{"frequency_cm-1": 157, "symmetry": "B2", "relative_intensity": null, "raman_active": true, "kinetic_energy": "O 100%"}, {"frequency_cm-1": 170, "symmetry": "E (⊥ c)", "relative_intensity": 0, "raman_active": true, "kinetic_energy": "O 41%, Mo 39%, Cr 20%"}, {"frequency_cm-1": 193, "symmetry": "B1", "relative_intensity": null, "raman_active": true, "kinetic_energy": "Mo 68%, Cr 25%"}, {"frequency_cm-1": 242, "symmetry": "E (⊥ c)", "relative_intensity": 58, "raman_active": true, "kinetic_energy": "O 71%, Mo 27%"}, {"frequency_cm-1": 255, "symmetry": "A1 (∥ c)", "relative_intensity": 30, "raman_active": true, "kinetic_energy": "O 72%, Mo 27%", "motion": "stretches Mo–O"}, {"frequency_cm-1": 264, "symmetry": "E (⊥ c)", "relative_intensity": 5, "raman_active": true, "kinetic_energy": "Mo 48%, Cr 39%"}, {"frequency_cm-1": 311, "symmetry": "A2", "relative_intensity": null, "raman_active": false, "kinetic_energy": "O 100%"}, {"frequency_cm-1": 313, "symmetry": "B2", "relative_intensity": null, "raman_active": true, "kinetic_energy": "O 100%"}, {"frequency_cm-1": 345, "symmetry": "E (⊥ c)", "relative_intensity": 3, "raman_active": true, "kinetic_energy": "Cr 59%, O 36%"}, {"frequency_cm-1": 373, "symmetry": "E (⊥ c)", "relative_intensity": 54, "raman_active": true, "kinetic_energy": "Cr 41%, O 36%, Mo 23%"}, {"frequency_cm-1": 393, "symmetry": "B1", "relative_intensity": null, "raman_active": true, "kinetic_energy": "Cr 60%, Mo 25%"}, {"frequency_cm-1": 420, "symmetry": "A1 (∥ c)", "relative_intensity": 7, "raman_active": true, "kinetic_energy": "Cr 61%, O 20%, Mo 19%"}, {"frequency_cm-1": 421, "symmetry": "A2", "relative_intensity": null, "raman_active": false, "kinetic_energy": "O 100%"}, {"frequency_cm-1": 451, "symmetry": "E (⊥ c)", "relative_intensity": 26, "raman_active": true, "kinetic_energy": "O 98%", "motion": "stretches Mo–O"}, {"frequency_cm-1": 488, "symmetry": "B1", "relative_intensity": null, "raman_active": true, "kinetic_energy": "O 86%", "motion": "stretches Cr–O and Mo–O"}, {"frequency_cm-1": 520, "symmetry": "E (⊥ c)", "relative_intensity": 16, "raman_active": true, "kinetic_energy": "O 93%", "motion": "stretches Cr–O"}, {"frequency_cm-1": 553, "symmetry": "A1 (∥ c)", "relative_intensity": 42, "raman_active": true, "kinetic_energy": "O 83%", "motion": "stretches Cr–O"}, {"frequency_cm-1": 564, "symmetry": "E (⊥ c)", "relative_intensity": 100, "raman_active": true, "kinetic_energy": "O 93%", "motion": "stretches Mo–O and Cr–O"}, {"frequency_cm-1": 598, "symmetry": "B1", "relative_intensity": null, "raman_active": true, "kinetic_energy": "O 94%", "motion": "stretches Mo–O and Cr–O"}, {"frequency_cm-1": 624, "symmetry": "E (⊥ c)", "relative_intensity": 30, "raman_active": true, "kinetic_energy": "O 90%", "motion": "stretches Mo–O and Cr–O"}, {"frequency_cm-1": 659, "symmetry": "A1 (∥ c)", "relative_intensity": 12, "raman_active": true, "kinetic_energy": "O 96%", "motion": "stretches Mo–O and Cr–O"}, {"frequency_cm-1": 670, "symmetry": "B1", "relative_intensity": null, "raman_active": true, "kinetic_energy": "O 98%", "motion": "stretches Cr–O"}, {"frequency_cm-1": 736, "symmetry": "A1 (∥ c)", "relative_intensity": 1, "raman_active": true, "kinetic_energy": "O 99%", "motion": "stretches Mo–O and Cr–O"}, {"frequency_cm-1": 792, "symmetry": "B1", "relative_intensity": null, "raman_active": true, "kinetic_energy": "O 100%", "motion": "stretches Mo–O"}]}, "ground_state": {"method": "r²SCAN+U", "program": "dft", "energy_above_hull_meV_per_atom": 0, "magnetic_order": "ferromagnetic"}, "notes_on_the_results": {"notes": ["The Born charges, as means over directions and each element's atoms, are 3.47 for Cr, 6.32 for Mo and −2.45 for O. A line's dipole needn't follow from the mean Born charges, since their principal values run from 5.25 to 8.35 for Mo and from −5.08 to −0.98 for O."]}, "run_times": {"this_property": ["r²SCAN+U finite-difference Γ-point phonons with their ground state (12 atoms, 192 k-points, spin-polarised): 2.5 min on 16 vCPUs (Intel Xeon).", "r²SCAN+U single point with Berry-phase polarisation, 5 runs (12 atoms, 7×7×7 k-mesh, spin-polarised): 47 to 71 s each on 4 vCPUs (Intel Xeon), summing to 5.4 min.", "r²SCAN+U single point with Berry-phase polarisation, 10 runs (12 atoms, 7×7×7 k-mesh, spin-polarised): 20 to 75 s each on 16 vCPUs (Intel Xeon), summing to 6.5 min.", "HSE06 single point (12 atoms, 4×4×4 k-mesh, spin-polarised): 76 s on 16 vCPUs (Intel Xeon).", "HSE06 DFPT permittivity and Born charges with their ground state (12 atoms, 4×4×4 k-mesh, further k-points of its own for the field's response, spin-polarised): 2.6 min on 32 vCPUs (Intel Xeon).", "Together these used 4.5 vCPU-hours."]}}